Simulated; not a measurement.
{"formula": "Hf4Ni3Cu", "space_group": "Pmm2", "property": "orbital make-up of the electronic states", "method": {"name": "r²SCAN, with Löwdin's projections of the states", "program": "our DFT code", "known_error": "In our tests on 61 crystals, our DFT code and VASP agreed within 0.05 eV on a centre and 1 point on a share nine times in ten, but another choice of orbitals often changes a share by 10 to 60% of itself, and typically moves a centre by 0.1 eV, or by 0.3 for an early metal's d and 0.7 for a metal's p."}, "notes": ["Our DFT code projects the states on free atoms' orbitals, made orthogonal by Löwdin's method, and our own script averages over energy, so counts and shares are approximate.", "A shell's centre is the mean energy of the middle 80% of its filled states, over all its element's atoms, and its marks are the means around their 10% and 90% points. Its count includes its share of the bonds, so a formally empty shell has one too.", "Energies are from the Fermi level, and states are counted down to −12 eV, or −17 for Hf 5d. A shell may have gaps between its marks, so its centre is a mean and needn't be a level. Weight in a distant band can pull a mark far out, and the centre too.", "Densities of states are of both spins, and are converged to about 5%, except beside narrow peaks and in dips. Those at the Fermi level are averaged over about 0.1 eV, so beside a steep edge they take in its tail.", "The rest of the states lies in shells that aren't named, such as most elements' outer s, or in no orbital, as between the atoms. Most metals' empty p shells aren't projected on, so their neighbours' counts and shares take in part of that weight.", "These states are calculated without spin–orbit coupling, which would split Hf 5d."], "values": {"filled_shells": {"Hf 5d": {"electrons_per_atom": 3.1, "centre_eV": -2.45, "lower_mark_eV": -4.7, "upper_mark_eV": -0.4}, "Ni 3d": {"electrons_per_atom": 8.8, "centre_eV": -2.54, "lower_mark_eV": -3.7, "upper_mark_eV": -1.6}, "Cu 3d": {"electrons_per_atom": 9.6, "centre_eV": -4.06, "lower_mark_eV": -4.7, "upper_mark_eV": -2.9}}, "states_at_the_fermi_level_per_eV_per_atom": 0.61, "mean_states_per_eV_per_atom_in_ranges_from_the_fermi_level": {"−1.5 to 0 eV": 0.69, "−0.3 to 0 eV": 0.63, "0 to 0.3 eV": 0.73, "0 to 1.5 eV": 0.87}, "shares_at_the_fermi_level_percent": {"Hf 5d": 62, "Ni 3d": 16, "Cu 3d": 3, "the rest": 19}, "states_at_the_fermi_level_per_eV_per_atom_of_its_element": {"Hf 5d": 0.76, "Ni 3d": 0.25, "Cu 3d": 0.13}}, "structure": {"cell": {"a": 3.226, "b": 4.08, "c": 9.868}, "sites": [["Hf", "1a", 0, 0, 0], ["Hf", "1b", 0, 0.5, 0.2875], ["Hf", "1c", 0.5, 0, 0.5038], ["Hf", "1d", 0.5, 0.5, 0.7776], ["Ni", "1a", 0, 0, 0.7255], ["Ni", "1b", 0, 0.5, 0.5585], ["Ni", "1c", 0.5, 0, 0.223], ["Cu", "1d", 0.5, 0.5, 0.0633]], "relaxed_in": "r²SCAN", "starting_structure": "a calculated one from the Alexandria database"}, "ground_state": {"method": "r²SCAN", "program": "our DFT code", "energy_above_hull_meV_per_atom": 19, "magnetic_order": "none"}, "notes_on_the_results": {"notes": ["Within 1.5 eV of the Fermi level the density of states, per eV and atom and averaged over about 0.1 eV, is highest (1.10) at +0.40 eV. Within 1.5 eV of the Fermi level it is lowest (0.59) at −0.05 eV."]}, "run_times": {"this_property": ["Our DFT code, r²SCAN single point with density of states (8 atoms, 396 k-points, 2,240-point k-mesh for the density of states): 58 s on 16 vCPUs (AMD EPYC)."]}}